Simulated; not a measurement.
{"defect": "a dangling bond on Si, backed by two Si and one O", "passivant": "SH", "place": "0.6 Å into the Si from interface 1, the upper (001) face of Si under SiO₂", "stack": "HfO₂/SiO₂ on Si(001)", "series": ["one dangling bond's passivants (at H102, a dangling bond on Si, backed by two Si and one O) in a stack of HfO₂/SiO₂ on Si(001), by the passivant", "SH on the dangling bonds in a stack of HfO₂/SiO₂ on Si(001)", "SH, at the dangling bond that H102 leaves in a stack of HfO₂/SiO₂ on Si(001), and in stacks of the same bonding, by the channel's share of Ge"], "model": "The clean cell has 289 atoms and is 10.9 × 10.9 Å in the plane. It repeats 16 Å of Si, 6 Å of amorphous SiO₂, 10 Å of amorphous HfO₂ and 6 Å of amorphous SiO₂, with no vacuum. The cell is a periodic stack of 16 Å of Si(001), at its own r²SCAN lattice in the plane, and 10 Å of amorphous HfO₂, of about 9.5 g/cm³, with 6 Å of amorphous SiO₂ between them on each side. The channel's two faces have 24 Si–O and 4 Si–H bonds, and 2 Si–Si between their own atoms. The film has just enough oxygen to close every shell. The learned potentials NEP89 and PET-MAD melted the film and cooled it over about 160 ps, with restraints that kept the faces' chosen bonds, the layers and a small dipole, and kept it from crystallising. It was chosen from several such quenches for a clean gap and a weak field in the channel, in r²SCAN. r²SCAN made and undid 24 defects in it, to let it settle, and relaxed its atoms and its period. A real interface has many local structures, and this is only one model.", "method": "Plane-wave PAW DFT in our DFT code, with waves that fade out about a cutoff of 510 eV and end at 561, the one k-point (¼, ¼, ¼) and 0.01 eV of Gaussian smearing. The meta-GGA r²SCAN and the screened hybrid HSE06 each relaxed all the atoms, at a fixed lattice. The learned potential PET-MAD, which knows no charge, relaxed 12 starts of the bare defect and 50 with the passivant, and proposed their forms. Rough neutral single points, and then the relaxed states' orbitals, suggested which charges could be stable with the Fermi level between about -1.6 and 2.7 eV on HSE06's scale below. No charge past ±4 was tried, nor past ±2 in a cell that differs from the clean one only by an O atom or an added H. r²SCAN relaxed the likeliest forms, and any that were built by rule, with the charge +1, 0 or −1 when bare and 0 with the passivant. In each charge that the passivated one held, it also relaxed any new form among the lowest two that another learned potential found from those forms and 32 or more distortions. For the passivated defect that search had two rounds, whose starts and forms are counted together, repeats included. The second had more and other distortions, and handed up to twice as many forms to r²SCAN. HSE06 relaxed the lowest of them, and further starts. Each charge's lowest state was then solved again with a free spin and a search for lower electronic states. A charge counts only if it stays at the defect, and its periodic images are removed by this study's own solution of Komsa and Pasquarello's model for layered dielectrics. The single points are only of the charges that HSE06 holds. So small a cell can't show a shallow level. A layer's band edges are calculated apart, in the same functional on a k-mesh, and lined up by the potential at its inner atoms. They are the bulk material's, and lack a thin layer's confinement, though a monolayer's are those of the lone sheet. A crystal's have r²SCAN's shift from spin–orbit coupling, which nothing else has, and a glass's lie in the tails of its bands. No energy has vibrations or temperature.", "known_errors": "Against 10 measured activation energies of H₂'s reaction with dangling bonds and of the H's loss, with zero-point terms, HSE06 was 0.35 eV off on average (16% of their size). That missed our marks, but beat predicting no change between like cases. The others' mean misses were: HISS 0.36 eV (17%), r²SCAN 0.39 eV (18%). At the Si and Ge of a channel, its barriers counted from H₂ in the gas were on average 0.33 eV too low (21%), and its energies to free an H atom 0.48 eV too high (18%). Some of the measured barriers count from H₂ dissolved in the oxide, which could move that first error by 0.1 eV (6%) either way. Those are all in Si, SiGe, SiC or SiO₂, and no other material's, passivant's or step's energy was checked. r²SCAN's anharmonic X–H stretches were on average 2.6% from 12 measured ones, some of them on free surfaces. That failed our check, as it did no better between like cases than predicting no change. Against 10 measured levels of dangling bonds at Si and SiC under SiO₂, HSE06 was 0.58 eV off on average (28% of the gap). That failed our check, as it did no better between like cases than predicting no change. On Si its +1/0 levels were on average 0.31 eV too low (28%), and its 0/−1 levels 0.13 eV too high (12%). On SiC those of a C adatom over a second-layer C, which may not be the measured centre, were 2.01 eV too high (62%). Against 46 measured levels of main-group defects in bulk crystals, placed in the middle of such stacks' channels, HSE06 gave a value for 43, and was 0.13 eV off on average (7% of the gap). That missed our marks, but beat predicting no change between like cases. Against 24 measured levels of transition metals placed likewise, HSE06 was 0.18 eV off on average (13% of the gap). That passed our check. Against 9 measured levels in insulators, which are less surely assigned, HSE06 gave a value for 7, and was 0.54 eV off on average (8% of the insulator's calculated gap), mostly too low. That missed our marks, but beat predicting no change between like cases. Against 36 measured valence offsets at insulators, HSE06 was 0.73 eV off on average (36% of their size), mostly too low. That missed our marks, but beat predicting no change between like cases. HSE06's isotropic hyperfine couplings were a median of 22% from 9 measured ones. That missed our marks, but beat predicting no change between like cases. This stack's HSE06 barrier for holes from Si into amorphous SiO₂, as a mean over its interfaces, is 0.61 eV (14%) under the median of 4 laboratories' measurements. This stack's HSE06 barrier for holes from amorphous HfO₂ into amorphous SiO₂, as a mean over its interfaces, is 0.54 eV (53%) under the median of 2 laboratories' measurements. This stack's HSE06 barrier for electrons from the valence edge of Si into amorphous SiO₂, as a mean over its interfaces, is 0.63 eV (15%) under the median of 2 laboratories' measurements. A 4×4 k-mesh moved r²SCAN's formation energies of seven defects by up to 0.03 eV (about 1%) in a stack on Si that is 12 Å wide, and a Si vacancy's by 0.18 eV (about 5%) in one of 11 Å. The search for forms had one round unless the method says two, and it can miss a lower one, above all in a glass. After one round, a harder search put some charge over 0.1 eV lower in r²SCAN in 18 of 70 random defects, by 0.55 eV on average (19% of those formation energies) and up to 1.3. After two, a third round did so in 8 of 50 others, by 0.47 eV on average (23% of those formation energies) and up to 1.0. A state with fewer than two unpaired electrons had our DFT code's light search for lower electronic states, and its standard one lowered none of 180 such states. In 139 defects, VASP's r²SCAN levels on the same structures differed by 0.02 eV on average (0.8% of the first layer's HSE06 gap). In 73 cases drawn at random, a wider search from another seed found a passivated form over 0.1 eV lower in r²SCAN for 21, by up to 3.44 eV (74% of its binding energy). In 69 cases, VASP's r²SCAN binding energy on the same structures differed by 0.03 eV on average (0.5%).", "notes": ["The stack was built round an H atom at this site, so a larger passivant may have less room than one that was there as the insulator grew.", "In each charge the search preferred forms in which the passivant stays as a cap on that atom. One with other bonds can be lower.", "Bare: At a level outside the gap of Si, one of the two charges would in time give its carrier to those bands. It stays at the defect here, since this thin cell's gap is wider or its own atoms hold it.", "With the passivant: No other charge was run, as no form had an orbital at the defect that could take one in that range. This cell can't show a shallow level."], "conventions": "Edges, levels and orbitals count from each functional's own valence edge of Si, where that layer comes nearest to the bare defect. A built-in field makes that edge vary with depth, which moves any energy that changes the charge. A binding energy is what it takes to remove the passivant, and a reaction energy is negative where passivation gives energy off. A solid element has its r²SCAN structure, a dense k-mesh, and no spin unless it's Cr, Mn, Fe, Co or Ni. An energy at an edge or at mid-gap has the Fermi level there in Si, and each defect in its lowest held charge. Atoms keep their numbers in the clean stack, added ones follow those, and z runs across the layers. Each near atom is at its periodic image nearest the defect, so a bond may cross the cell's edge. An IAO charge is an atom's charge in our DFT code's intrinsic atomic orbitals.", "band_edges_eV": {"HSE06": {"Si": {"valence": 0.0, "conduction": 1.13}, "amorphous SiO₂": {"valence": -3.96, "conduction": 3.52}, "amorphous HfO₂": {"valence": -3.2, "conduction": 2.36}}, "HISS": {"Si": {"valence": 0.0, "conduction": 1.41}, "amorphous SiO₂": {"valence": -4.45, "conduction": 4.1}, "amorphous HfO₂": {"valence": -3.63, "conduction": 2.73}}, "TASK": {"Si": {"valence": 0.0, "conduction": 1.0}, "amorphous SiO₂": {"valence": -3.73, "conduction": 4.77}, "amorphous HfO₂": {"valence": -2.93, "conduction": 2.39}}, "r²SCAN": {"Si": {"valence": 0.0, "conduction": 0.76}, "amorphous SiO₂": {"valence": -3.36, "conduction": 3.0}, "amorphous HfO₂": {"valence": -2.68, "conduction": 1.77}}, "G₀W₀ from HSE06, in the bulk crystal, on HSE06's scale, with no like correction to the defect's levels": {"known_error": "G₀W₀'s edges aren't shown to be better than the hybrids'. It has no vertex terms or vibrations, its gap of Si is 1.41 eV, or 26% over the 1.12 measured at room temperature, and a start from r²SCAN made seven crystals' gaps 6 to 15% narrower.", "Si": {"valence": -0.55, "conduction": 0.86}}}, "binding_energy_eV": {"against a free SH radical": {"with both in charge 0": {"HSE06": 2.79, "HISS": 2.85, "r²SCAN": 2.93}, "at the valence edge": {"HSE06": 2.39, "HISS": 2.35, "r²SCAN": 2.82}, "at mid-gap": {"HSE06": 2.79, "HISS": 2.85, "r²SCAN": 2.93}, "at the conduction edge": {"HSE06": 2.79, "HISS": 2.85, "r²SCAN": 2.93}}}, "reaction_energy_at_mid-gap_eV": {"exchanging atoms with orthorhombic S₈ and H₂ molecules": {"HSE06": -1.44, "HISS": -1.61, "r²SCAN": -1.49}, "from H₂S, giving off 1/2 H₂": {"HSE06": -1.02, "HISS": -1.11, "r²SCAN": -1.21}}, "effect on the gap of Si": {"bare, it has a deep level in the gap; with the passivant, it is neutral across the gap": ["HSE06", "HISS", "r²SCAN"]}, "lowest_held_charges_as_the_Fermi_level_rises_through_that_gap": {"bare": {"HSE06": ["+1", "0"], "HISS": ["+1", "0"], "TASK": ["+1", "0"], "r²SCAN": ["+1", "0"]}, "passivated": {"HSE06": ["0"], "HISS": ["0"], "r²SCAN": ["0"]}}, "charge_transition_levels_eV": {"bare": {"+1/0": {"HSE06": 0.4, "HISS": 0.5, "TASK": 0.17, "r²SCAN": 0.11}, "0/−1": {"HSE06": 1.35, "HISS": 1.69, "TASK": 1.27, "r²SCAN": 1.07}}, "passivated": "No deep level was found."}, "agreement_of_the_functionals": {"spread_of_the_binding_energy_at_mid-gap": "0.14 eV, or 5% of HSE06's binding energy", "all_give_the_reaction_with_the_elements_one_sign": true, "all_give_one_effect_on_the_gap": true}, "bare_at_mid-gap_in_HSE06": [{"charge": "0", "net_spin_moment_mu_B": 1, "atoms": [{"atom": "Si91", "bonds_angstrom": {"O97": 1.659, "Si81": 2.315, "Si88": 2.324}, "bond_angles_degrees": [107.5, 107.9, 112.8], "iao_charge": 0.52, "iao_charge_in_the_clean_stack": 0.67}], "largest_move_of_a_host_atom_angstrom": {"within 5 Å": 0.06, "beyond": 0.03}, "hirshfeld_spins": {"Si91": 0.55}, "hyperfine_couplings_MHz": [{"atom": "Si91", "isotope": "Si-29", "isotropic": -464.3, "principal_values": [-597.8, -399.1, -396.1]}, {"atom": "Si81", "isotope": "Si-29", "isotropic": -28.8, "principal_values": [-41.5, -23.4, -21.6]}, {"atom": "Si88", "isotope": "Si-29", "isotropic": -28.7, "principal_values": [-41.3, -23.4, -21.5]}, {"atom": "O97", "isotope": "O-17", "isotropic": -25.5, "principal_values": [-38.6, -19.2, -18.5]}], "localised_orbitals": [{"eV": 0.03, "spin": "up", "filling": 1.0, "share_on_the_near_atoms": 0.78, "largest_shares": {"Si91": 0.4, "Si81": 0.08, "Si88": 0.08}}], "included_correction_for_periodic_images_eV": 0.0}], "passivated_in_HSE06": [{"charge": "0", "net_spin_moment_mu_B": 0, "atoms": [{"atom": "S290", "bonds_angstrom": {"H291": 1.342, "Si91": 2.134}, "bond_angles_degrees": [97.4], "iao_charge": -0.26}, {"atom": "H291", "bonds_angstrom": {"S290": 1.342}, "iao_charge": 0.12}, {"atom": "Si91", "bonds_angstrom": {"O97": 1.659, "S290": 2.134, "Si81": 2.292, "Si88": 2.315}, "bond_angles_degrees": [98.5, 102.3, 107.8, 109.9, 117.5, 121.1], "iao_charge": 0.73, "iao_charge_in_the_clean_stack": 0.67}], "new_bonds_angstrom": {"Si91–S290": 2.13, "S290–H291": 1.34}, "largest_move_of_a_host_atom_angstrom": {"within 5 Å": 0.23, "beyond": 0.1}, "included_correction_for_periodic_images_eV": 0.0, "near_atoms_angstrom": {"S290": [0.13, 0.66, 0.41], "H291": [1.15, -0.21, 0.34], "Si91": [-1.27, -0.46, -0.75], "Si81": [0.22, -1.62, -2.05], "O97": [-2.33, -1.51, -0.03], "O101": [1.69, -2.28, 0.74], "O272": [-0.28, -1.65, 2.45], "O129": [-2.18, 0.34, 2.35], "Si88": [-2.51, 1.21, -1.77], "Si90": [1.29, -3.1, -0.62], "Si119": [1.24, -2.22, 2.3], "Si76": [1.65, -0.08, -3.07], "Si84": [2.92, 1.35, -1.61], "O103": [1.27, 3.28, 1.09], "Si92": [1.97, 3.22, -0.43], "O205": [-0.98, 2.69, 2.55], "O106": [3.77, -0.18, 1.05], "O236": [2.48, -1.38, 2.95], "Si275": [-0.04, 3.84, 1.9], "Si94": [-3.48, -2.62, -0.49], "Si95": [4.52, 0.18, -0.36]}}], "hydrogen's_vibrations_in_r²SCAN": {"charge": "0", "stretches_with_only_that_bond's_atoms_moving_per_cm": [{"bond": "S290–H291", "length_angstrom": 1.344, "with_H": {"harmonic": 2644, "anharmonic_fundamental": 2538}, "with_D": {"harmonic": 1899, "anharmonic_fundamental": 1844}}]}, "run_times": ["r²SCAN relaxation in our DFT code, 11 runs (288 to 290 atoms): 144 to 383 s each on 16 vCPUs (AMD EPYC).", "search of the defect's forms with the learned potential PET-MAD, 3 runs (288 to 290 atoms): 442 to 666 s each on 16 vCPUs (AMD EPYC, Intel Xeon).", "r²SCAN single point with a search for lower states in our DFT code, 2 runs (289 to 290 atoms): 184 s each on 32 vCPUs (AMD EPYC).", "r²SCAN rough single points on the proposed forms in our DFT code, 6 runs (288 to 290 atoms): 39 to 182 s each on 16 vCPUs (AMD EPYC).", "r²SCAN single point with a search for lower states in our DFT code, 3 runs (288 atoms): 22 to 35 s each on one H200.", "HSE06 relaxation in our DFT code, 2 runs (289 to 290 atoms): 433 to 481 s each on 32 vCPUs (AMD EPYC).", "HSE06 single point with a search for lower states in our DFT code (289 atoms): 74 s on one H100.", "HSE06 relaxation in our DFT code, 2 runs (288 atoms): 25 to 31 s each on one H200.", "HSE06 relaxation in our DFT code (288 atoms): 44 s on one H100.", "HSE06 single point with a search for lower states in our DFT code, 3 runs (288 atoms): 68 to 74 s each on one H200.", "HISS single point with a search for lower states in our DFT code, 5 runs (288 to 290 atoms): 100 to 114 s each on one H200.", "TASK single point with a search for lower states in our DFT code, 2 runs (288 atoms): 18 to 39 s each on one H200.", "TASK single point with a search for lower states in our DFT code (289 atoms): 215 s on 32 vCPUs (AMD EPYC).", "TASK single point with a search for lower states in our DFT code (288 atoms): 37 s on one H100.", "relaxations with a learned potential, and not DFT, 2 runs (290 atoms): 6 to 13 s each on one shared H100.", "r²SCAN relaxation in our DFT code, 5 runs (290 atoms): 15 to 21 s each on one H100.", "HSE06 single point with a search for lower states in our DFT code (290 atoms): 2,281 s on 60 vCPUs (Intel Xeon).", "r²SCAN displacements of hydrogen in our DFT code (290 atoms): 344 s on 16 vCPUs (AMD EPYC)."]}